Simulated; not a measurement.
{"formula": "Y2NiPd", "space_group": "Pmc2_1", "property": "optical response and colour of a metal", "method": {"name": "r²SCAN", "program": "dft", "known_error": "In our tests on 21 metals, its reflectance near 633 nm missed the measured one by 4 percentage points in the median, but by 19 to 28 in copper, TiN and AuAl₂, and in an earlier test by 38 in VN."}, "notes": ["The spectrum is that of independent particles, without local fields or spin–orbit coupling. The free electrons' damping isn't calculated, but taken as 0.1 eV. The transitions between bands are smeared by 0.1 eV, and their lifetimes, which would smooth peaks and dips, are left out.", "A reflectance is a flat surface's at normal incidence, and the colour is that of its mirror reflection in daylight. They and ε are means over polarisations. The film is free-standing and has that mean ε, and the sunlight is AM1.5G. The sphere is far smaller than the wavelength, and a value for a range is a mean over photon energy.", "The lowest plasmon is taken as the first energy at which ε₁ rises through zero with an ε₂ under 2, or under 5 if that zero is sharp. The strongest peak of energy loss can lie far higher. Over 8 eV ε₁ often grazes zero, so the plasmon can be many eV wide, and another zero could have counted. Its energy hasn't been tested against measurement."], "caution": "The crystal's structure or ground state is in some doubt; see the notes after the results.", "structure": {"cell": {"a": 4.379, "b": 5.488, "c": 7.056}, "sites": [["Y", "2a", 0, 0.1191, 0], ["Y", "2b", 0.5, 0.3913, 0.364], ["Ni", "2a", 0, 0.3892, 0.6407], ["Pd", "2b", 0.5, 0.1124, 0.7174]], "relaxed_in": "r²SCAN", "starting_structure": "a calculated one from the Open Quantum Materials Database"}, "values": {"unscreened_plasma_energy_of_free_electrons_eV": 3.61, "least_unscreened_plasma_energy_over_polarisations_eV": 2.9, "polarisation_of_plasmon_and_onset": "along a", "lowest_plasmon_eV": 12.17, "interband_onset_eV": null, "reflectance_percent": {"450 nm": 50, "550 nm": 54, "633 nm": 55, "650 nm": 55}, "permittivity_at_633_nm": {"ε1": -2.7, "ε2": 18}, "interband_ε2": {"0.5 eV": 44, "0.75 eV": 49, "1 eV": 33, "1.25 eV": 28, "1.5 eV": 23, "2 eV": 18, "3 eV": 11, "5 eV": 6.6}, "plasmonic_quality_−ε1/ε2_at_633_nm": 0.15, "colour_CIELAB": {"L*": 78, "a*": 0, "b*": 4, "C*": 4}, "sunlight_absorbed_by_an_opaque_piece_percent": 41, "daylight_through_a_10_nm_film_percent": 27, "width_of_hyperbolic_range_eV": 0.0, "absorption_of_a_small_sphere_in_water_um2_per_um3": {"400 to 700 nm": 19, "700 to 1350 nm": 5.8}, "mean_interband_ε2_from_800_to_2500_nm": 35}, "ground_state": {"method": "r²SCAN", "program": "dft", "energy_above_hull_meV_per_atom": 18, "magnetic_order": "none"}, "notes_on_the_results": {"notes": ["The free electrons' plasma energy is 3.61 eV (4.1 along a, 2.9 along b and 3.8 along c). The plasmon is given for light polarised along a, where the crystal conducts best. That polarisation's ε₁ first rises through zero at 7.26 eV, but with an ε₂ of 3.4 that is too damped to count as a plasmon. With such a loss a zero counts only if its width is under a fifth of its energy, and this one's width is more than that energy. The lowest zero that is sharp, or has little loss, is the plasmon at 12.17 eV.", "For light polarised along a, the ε₂ of the transitions between bands is already over 1 at 0.3 eV, the lowest energy that is looked at, so no onset is given. A clear window, in which it stays under 1 just above the plasmon, is looked for only where the plasmon lies under 5 eV.", "At 633 nm, depending on the polarisation, it reflects 51% along a, 56% along b and 59% along c, a contrast of 8 points.", "The absorption of a small sphere of it in water has no strong, clear peak between 0.5 and 5 eV, but rises to 74 μm² per μm³ by 5 eV. The sphere's plasmon needs ε₁ near −3.5 and a small ε₂.", "From 0.43 eV to 0.92 eV, ε₁ is negative for one polarisation and positive for another, and that is the widest of several such stretches. But to count as hyperbolic it has to be larger in size than ε₂ in both, and no such range is 0.05 eV wide. Within that stretch it comes nearest at 0.56 eV, where ε is −24 + 60i along a, 19 + 51i along b and −20 + 49i along c.", "The remaining notes are on the crystal's structure and ground state.", "Another structure of this formula, one from OQMD in space group P2_1/m, lies 7 meV per atom below the crystal."]}, "run_times": {"this_property": ["r²SCAN single point with independent-particle optics (8 atoms, 360 k-points, 180-point k-mesh for the optics, 149 bands, k·p interpolation between the k-points): 2.6 min on 4 vCPUs (AMD EPYC)."]}}